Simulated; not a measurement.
{"formula": "C8H6Cl3NO", "space_group": "Pc", "property": "spin–orbit splittings at the band edges", "method": {"name": "r²SCAN with spin–orbit coupling", "program": "dft", "known_error": "In our tests on 11 semiconductors with no atom heavier than tellurium, r²SCAN's split-off energies were typically 5% under the measured ones (in Carrier and Wei, arXiv:cond-mat/0403409), while its gaps are usually too narrow, and its spin splittings have had only one test against measurement (Sakano et al., arXiv:1205.3005)."}, "notes": ["The bands, and so the gap, were made self-consistent with spin–orbit coupling, with no atom moved.", "Coordinates of k are in the reciprocal axes of the conventional cell.", "The remaining notes are on the crystal's structure and ground state.", "In a crystal of molecules, the gap in r²SCAN+rVV10 was typically 35 to 45% narrower than by G₀W₀ in our tests."], "values": {"r²SCAN_gap_without_the_coupling_eV": 3.53, "r²SCAN_gap_with_the_coupling_eV": 3.53, "valence_top_at": "zone-boundary point k = (0, 0.5, 0)", "conduction_bottom_at": "zone-boundary point k = (0.5, 0, 0)", "valence_spin_splitting_meV": 0, "valence_spin_splitting_coefficient_α_eV_Å": "under 0.05", "conduction_spin_splitting_meV": 0, "conduction_spin_splitting_coefficient_α_eV_Å": "under 0.05"}, "structure": {"cell": {"a": 3.723, "b": 12.54, "c": 9.565, "beta": 102.02}, "sites": [["C", "2a", 0, 0.0062, 0], ["C", "2a", -0.0392, 0.111, 0.0711], ["C", "2a", 0.1827, 0.3713, 0.5808], ["C", "2a", 0.1885, 0.2659, 0.6249], ["C", "2a", 0.7941, 0.321, 0.3567], ["C", "2a", 0.7975, 0.2161, 0.4027], ["C", "2a", 0.9852, 0.3993, 0.4463], ["C", "2a", 0.996, 0.1865, 0.5373], ["H", "2a", 0.0683, 0.1749, 0.0147], ["H", "2a", 0.0909, 0.1105, 0.1841], ["H", "2a", 0.3341, 0.4313, 0.6503], ["H", "2a", 0.6406, 0.1565, 0.3347], ["H", "2a", 0.6688, 0.1262, 0.0644], ["H", "2a", 1.0119, 0.0683, 0.6917], ["O", "2a", 0.0295, 0.0008, 0.3747], ["N", "2a", 0.995, 0.0811, 0.585], ["Cl", "2a", 0.4445, 0.2325, 0.7913], ["Cl", "2a", 0.5464, 0.3532, 0.1889], ["Cl", "2a", 0.9791, 0.4694, 0.8935]], "relaxed_in": "r²SCAN+rVV10", "starting_structure": "a measured one from the Crystallography Open Database"}, "ground_state": {"method": "r²SCAN+rVV10", "program": "dft", "energy_above_hull_meV_per_atom": 240, "magnetic_order": "none"}, "notes_on_the_results": {"notes": ["Without the coupling, neither edge is a threefold level that lies clear of the other bands, so no split-off energy is given.", "Spins at the valence edge: the band's two branches lie within 1 meV of each other. Near the zone-boundary point k = (0, 0.5, 0) they have no splitting that is linear in k, or one with a coefficient under 0.05 eV Å.", "Spins at the conduction edge: the band's two branches lie within 1 meV of each other. Near the zone-boundary point k = (0.5, 0, 0) they have no splitting that is linear in k, or one with a coefficient under 0.05 eV Å.", "The remaining notes are on the crystal's structure and ground state.", "Its volume ends 7% smaller than in the measured structure from which it began. The calculation leaves out thermal and zero-point expansion."]}, "run_times": {"this_property": ["r²SCAN single point (38 atoms, 20 k-points): 20 s on 4 vCPUs (AMD EPYC).", "r²SCAN single point (38 atoms, 96 k-points): 14 s on 16 vCPUs (AMD EPYC).", "r²SCAN single point with band energies, 3 runs (38 atoms, 20 k-points): from 10 s (bands at 10 k-points) to 27 s (bands at 80 k-points) on 16 vCPUs (AMD EPYC), summing to 54 s.", "r²SCAN+SOC single point with band energies (38 atoms, 20 k-points, with a search for the band edges over many further k-points): 2.3 min on 16 vCPUs (Intel Xeon).", "Together these used 56 vCPU-minutes."]}}